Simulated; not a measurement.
{"formula": "Li3Ni(BO3)2", "space_group": "P-1", "property": "magnetic ground state among collinear orders", "method": {"name": "r²SCAN+U (U = 2.4 eV on Ni)", "program": "dft", "known_error": "On oxides and halides with a U in our tests, it told rightly whether a magnet has a net moment or is an antiferromagnet in 158 of 184, missed measured ordered moments by 0.3 μB on average, and gave an order to 10 of 11 that really have none. Its competing phases and elements may have used any of our builds. Put on one zero, their energies agreed within 0.13 meV per atom in nine of ten, but about one magnetic run in fifty ended in another state."}, "notes": ["The moments are spins alone, and a site's is that within a sphere whose radius is about 0.4 of its atom's shortest bond.", "A label such as O1 counts that element's sites, in the structure's order.", "In our tests on oxides, the gap in r²SCAN with a U missed measured ones by 0.5 eV on average, and was about as often too wide as too narrow."], "caution": "Some of these results are doubtful; see the notes after them.", "structure": {"cell": {"a": 4.913, "b": 6.236, "c": 7.928, "alpha": 74.4, "beta": 89.25, "gamma": 89.57}, "sites": [["Li", "2i", 0.1725, 0.2609, 0.389], ["Li", "2i", 0.1776, 0.9612, 0.738], ["Li", "2i", 0.3227, 0.1012, 0.0716], ["Ni", "2i", 0.345, 0.4452, 0.7237], ["B", "2i", 0.1663, 0.6774, 0.0904], ["B", "2i", 0.3392, 0.8295, 0.427], ["O", "2i", 0.1178, 0.3305, 0.9088], ["O", "2i", 0.2066, 0.9939, 0.3139], ["O", "2i", 0.2195, 0.7193, 0.5874], ["O", "2i", 0.2966, 0.8372, 0.9697], ["O", "2i", 0.297, 0.5187, 0.2214], ["O", "2i", 0.3887, 0.2268, 0.6014]], "relaxed_in": "r²SCAN+U (U = 2.4 eV on Ni)", "starting_structure": "a calculated one from the Alexandria database"}, "values": {"magnetic_order": "antiferromagnetic", "kind_of_order_is_decided_in_this_method": true, "net_moment_μB_per_formula_unit": 0.0, "site_moments_μB": {"Ni": [1.93, -1.93], "O1": [0.16, -0.16], "O3": [0.12, -0.12], "O5": [0.15, -0.15], "O6": [0.11, -0.11]}, "list_of_orders": [{"order": "the ground state's order (spins opposed in all of the Ni–Ni pairs at 3.73 Å, none at 4.85 Å, all at 4.88 Å, all at 6.24 Å and none at 6.27 Å)", "energy_meV_per_magnetic_atom": -5.8}, {"order": "spins opposed in all of the Ni–Ni pairs at 3.73 Å, none at 4.85 Å, all at 4.88 Å, none at 6.24 Å and all at 6.27 Å", "energy_meV_per_magnetic_atom": -5.8}, {"order": "spins opposed in all of the Ni–Ni pairs at 3.73 Å, none at 4.85 Å, none at 4.88 Å, all at 6.24 Å and all at 6.27 Å", "energy_meV_per_magnetic_atom": -5.4}, {"order": "spins opposed in all of the Ni–Ni pairs at 3.73 Å, none at 4.85 Å, none at 4.88 Å, none at 6.24 Å and none at 6.27 Å", "energy_meV_per_magnetic_atom": -5.3}, {"order": "parallel spins", "energy_meV_per_magnetic_atom": 0}]}, "ground_state": {"method": "r²SCAN+U", "program": "dft", "energy_above_hull_meV_per_atom": 79}, "notes_on_the_results": {"notes": ["By their coarse meshes of k-points, the list's energies can be several meV off.", "Spins are opposed in all of the Ni–Ni pairs at 3.73 Å and in none at 4.85 Å. The spins form alternating (−1 1 2) layers, 2.9 Å apart.", "This is the lowest state found from 17 collinear starts. The list's distances and energies, per Ni, are from rougher runs with fewer k-points, on the structure relaxed from parallel spins. With the full k-points, and relaxed only where that promised a gain, this state lies 5.8 meV per Ni below parallel spins. Relaxing this order promised next to no gain, so its structure is the one to which the parallel start relaxed. The list leaves out further states, from −3.4 up.", "The electrons with a U may settle in several states, and this is the lowest that a search found in this cell."]}}